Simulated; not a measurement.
{"formula": "KBaB5O9", "space_group": "P2_1/c", "property": "Bader charges", "method": {"name": "r²SCAN, with Bader's analysis of the density", "program": "our DFT code", "known_error": "In our tests on over 100 crystals, our DFT code's and VASP's mean charges of an element differed by 0.01 e in the median, and by about 0.3 e at most, in perchlorates, where our DFT code's match a calculation with all the electrons."}, "notes": ["Sites are numbered by element in the order of the structure's list, and are given only where an element's atoms differ by 0.05 e or more.", "A Bader charge is not an oxidation state: in a salt it's usually smaller, and in an alloy it also counts how the atoms share the space.", "Our own script averages the atoms' charges, and gives any maximum of the density on a bond between two like atoms of a non-metal or metalloid to those atoms.", "The remaining notes are on the crystal's structure and ground state.", "The gap in r²SCAN is typically 20 to 30% too narrow, by our tests."], "values": {"mean_charges_e": {"K": 0.88, "Ba": 1.68, "B": 2.43, "O": -1.63}, "charges_of_unlike_sites_e": {"O1": -1.63, "O2": -1.64, "O3": -1.64, "O4": -1.63, "O5": -1.63, "O6": -1.65, "O7": -1.65, "O8": -1.6, "O9": -1.63}, "mean_basin_volumes_Å3": {"K": 19.4, "Ba": 24.9, "B": 1.4, "O": 15.7}}, "structure": {"cell": {"a": 6.73, "b": 8.36, "c": 14.311, "beta": 92.75}, "sites": [["K", "4e", 0.0136, 0.1425, 0.4024], ["Ba", "4e", 0.4272, 0.5322, 0.7267], ["B", "4e", 0.0388, 0.2085, 0.6796], ["B", "4e", 0.104, 0.5191, 0.3085], ["B", "4e", 0.2956, 0.7276, 0.3977], ["B", "4e", 0.3417, 0.1919, 0.571], ["B", "4e", 0.433, 0.691, 0.0578], ["O", "4e", 0.0576, 0.1178, 0.2064], ["O", "4e", 0.1266, 0.1218, 0.7618], ["O", "4e", 0.1516, 0.1733, 0.5959], ["O", "4e", 0.1666, 0.6665, 0.8413], ["O", "4e", 0.2547, 0.5594, 0.3718], ["O", "4e", 0.2847, 0.7499, 0.4975], ["O", "4e", 0.3801, 0.1586, 0.4792], ["O", "4e", 0.4065, 0.6711, 0.1487], ["O", "4e", 0.4924, 0.2432, 0.6315]], "relaxed_in": "r²SCAN", "starting_structure": "a calculated one from the Materials Project"}, "ground_state": {"method": "r²SCAN", "program": "our DFT code", "energy_above_hull_meV_per_atom": 0, "magnetic_order": "none"}, "notes_on_the_results": {"notes": ["The basins leave out 4% of the cell, where the density is under 0.001 electrons per bohr³."]}, "run_times": {"this_property": ["Our DFT code, r²SCAN single point with Bader charges (64 atoms, 48 k-points): 54 s on 16 vCPUs (AMD EPYC)."]}}